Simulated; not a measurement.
{"formula": "Mg3Pt12Ga", "space_group": "P4/mmm", "property": "electric field gradients and quadrupole couplings", "method": {"name": "r²SCAN", "program": "dft", "known_error": "These runs use's own PAW data, which differ from the ground state's."}, "notes": ["The gradients are for atoms at rest. Vzz is the tensor's principal value of largest size. A coupling is the size of eQVzz/h, for the isotope's tabulated quadrupole moment Q (Stone, IAEA, INDC(NDS)-0833, 2021). A site's number counts its element's sites in the structure's order.", "Spin–orbit coupling is left out, which can move the gradients at and beside Pt. In our tests it moved some heavy elements' by next to nothing, and Bi's in Bi₂Se₃ by over half."], "caution": "Some of these results are doubtful; see the notes after them.", "values": {"sites": {"Mg1": {"Vzz_1e21_V_per_m2": 0.04}, "Mg2": {"Vzz_1e21_V_per_m2": 0.05, "asymmetry": 0.0, "isotope": "25Mg", "quadrupole_coupling_size_MHz": 0.235, "highest_NQR_line_MHz": 0.071}, "Pt1": {"Vzz_1e21_V_per_m2": -7.22, "asymmetry": 0.0, "Vzz_axis": "along c"}, "Pt2": {"Vzz_1e21_V_per_m2": -9.72, "asymmetry": 0.0, "Vzz_axis": "along c"}, "Pt3": {"Vzz_1e21_V_per_m2": -7.95, "asymmetry": 0.0, "Vzz_axis": "along c"}, "Pt4": {"Vzz_1e21_V_per_m2": -7.07, "asymmetry": 0.18, "Vzz_axis": "at right angles to c"}, "Pt5": {"Vzz_1e21_V_per_m2": -9.12, "asymmetry": 0.05, "Vzz_axis": "at right angles to c"}, "Ga": {"Vzz_1e21_V_per_m2": -0.31, "asymmetry": 0.0, "isotope": "69Ga", "quadrupole_coupling_size_MHz": 1.29, "highest_NQR_line_MHz": 0.647}}}, "structure": {"cell": {"a": 3.924, "c": 15.688}, "sites": [["Mg", "1a", 0, 0, 0], ["Mg", "2g", 0, 0, 0.2512], ["Pt", "1c", 0.5, 0.5, 0], ["Pt", "1d", 0.5, 0.5, 0.5], ["Pt", "2h", 0.5, 0.5, 0.251], ["Pt", "4i", 0, 0.5, 0.1254], ["Pt", "4i", 0, 0.5, 0.3767], ["Ga", "1b", 0, 0, 0.5]], "relaxed_in": "r²SCAN", "starting_structure": "a calculated one from the Alexandria database"}, "ground_state": {"method": "r²SCAN", "program": "dft", "energy_above_hull_meV_per_atom": 5, "magnetic_order": "none"}, "notes_on_the_results": {"notes": ["By Löwdin's projections in the DFT code, Pt2's d orbitals hold 8.95 electrons, and dxy + dx²−y² − (dxz + dyz)/2 − dz² is +0.05, with z along the axis of Vzz; Pt3's d orbitals hold 9.08 electrons, and dxy + dx²−y² − (dxz + dyz)/2 − dz² is +0.15, with z along the axis of Vzz; Pt5's d orbitals hold 9.02 electrons, and dxy + dx²−y² − (dxz + dyz)/2 − dz² is +0.10, with z along the axis of Vzz. These counts move charge from anions to cations, so they compare only between sites with like neighbours, and to about 0.03 electron. A positive imbalance makes Vzz more positive, but uneven p orbitals, which aren't counted, often outweigh it.", "The gradient at Pt1, Pt2, Pt3, Pt4 and Pt5 is what is left of large parts that cancel.", "At Mg1, Mg2 and Ga, a coarser mesh of k-points may change the gradient by up to a quarter, or by 0.04 × 10²¹ V/m² where it is small.", "We haven't compared a gradient at Pt1, Pt2, Pt3, Pt4 and Pt5 with measurement, so the known error doesn't cover it.", "At Mg1 the asymmetry comes out as 0.00, and 25Mg's coupling and highest NQR line as 0.191 and 0.057 MHz. Only Vzz is given as a value, and it shows only that the gradient is near zero, since in a metal so small a one may be mostly the k-mesh's noise."]}, "run_times": {"this_property": ["r²SCAN single point with electric field gradients (16 atoms, 768 k-points): 81 s on 4 vCPUs (Intel Xeon).", "r²SCAN single point with electric field gradients on a coarser k-mesh as a check (16 atoms, 392 k-points): 2.1 min on 4 vCPUs (Intel Xeon).", "r²SCAN single point (16 atoms, 864 k-points): 52 s on 16 vCPUs (Intel Xeon).", "Together these used 28 vCPU-minutes."]}}